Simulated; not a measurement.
{"material": "amorphous Si₄₁B₂₃Ca₁₉Al₁₇ oxide", "nominal_atomic_percent": {"Al": 6.51, "B": 8.81, "Ca": 7.28, "O": 61.69, "Si": 15.71}, "how_its_cells_were_made": "The learned potential PET-MAD-S 1.6 cooled 6 melts of about 102 atoms (starting temperature 3900 to 4400 K) at 110 to 120 K/ps, with its pressure corrected to DFT's, to 45% of their starting temperature, and then to 300 K in a few ps. VASP, in r²SCAN+rVV10 without spin, then relaxed each glass's atoms and volume at 0 K. Springs kept the hot anions from pairing. So fast a quench leaves more disorder than a real glass has, and the composition may really crystallise or unmix.", "caution": "Some of these results are doubtful; see the notes after them.", "cell": "Number 2 of 6. One cell's values scatter about the glass's.", "atoms_in_the_cell": {"Al": 7, "B": 9, "Ca": 8, "O": 64, "Si": 16}, "structure": {"method": "A learned potential's quench, last relaxed in r²SCAN+rVV10 by our DFT code.", "cubic_cell_side_angstrom": 11.174, "positions_angstrom": {"Al": [[9.59, 8.77, 10.2], [2.46, 4.09, 4.45], [5.03, 5.16, 6.18], [9.26, 4.1, 1.66], [9.33, 7.28, 4.41], [7.38, 0.31, 1.61], [4.86, 10.62, 5.0]], "B": [[2.81, 8.55, 0.08], [0.03, 5.27, 3.64], [3.98, 7.66, 7.03], [7.73, 2.03, 3.39], [0.67, 4.9, 8.9], [7.35, 0.47, 5.26], [4.38, 4.24, 3.42], [5.51, 8.07, 9.98], [10.78, 9.42, 5.8]], "Ca": [[11.15, 3.99, 6.51], [1.02, 7.94, 8.47], [10.26, 1.12, 3.41], [1.18, 2.88, 10.62], [3.1, 10.67, 8.45], [8.16, 2.16, 8.16], [1.66, 11.01, 0.52], [7.86, 6.85, 0.76]], "O": [[2.41, 3.0, 5.75], [2.17, 9.21, 10.3], [3.04, 9.21, 1.33], [4.15, 9.47, 3.88], [10.59, 0.73, 7.47], [10.82, 7.54, 10.28], [8.05, 1.51, 4.68], [7.48, 0.37, 6.66], [8.67, 10.62, 2.58], [10.9, 6.71, 3.6], [8.2, 7.92, 9.6], [1.27, 0.55, 9.5], [5.07, 10.31, 6.82], [5.62, 4.15, 2.92], [3.21, 3.8, 2.88], [3.98, 0.94, 5.0], [8.96, 5.8, 5.16], [8.24, 1.17, 0.39], [0.89, 6.86, 1.29], [6.71, 1.5, 2.69], [4.38, 7.24, 2.35], [6.64, 4.73, 5.86], [2.02, 8.01, 3.37], [3.18, 8.36, 7.68], [8.55, 7.88, 2.92], [4.97, 9.32, 9.87], [3.88, 1.74, 7.56], [11.17, 2.02, 5.25], [4.96, 5.22, 0.69], [0.58, 5.85, 7.97], [9.75, 5.72, 0.73], [1.88, 0.54, 6.53], [8.94, 3.94, 7.04], [5.77, 7.57, 0.09], [10.94, 10.68, 5.11], [6.14, 2.73, 8.61], [9.99, 1.45, 9.75], [4.29, 4.38, 7.52], [3.73, 3.07, 9.77], [10.88, 0.77, 1.06], [6.71, 10.93, 9.01], [10.59, 4.44, 2.84], [3.28, 7.24, 11.1], [8.72, 2.8, 2.86], [1.0, 4.99, 4.55], [10.9, 9.05, 2.43], [4.72, 6.92, 6.32], [0.38, 9.2, 6.85], [7.49, 4.53, 1.17], [7.88, 6.35, 7.48], [10.36, 10.04, 9.38], [4.55, 0.62, 10.28], [2.8, 1.76, 0.64], [0.78, 5.21, 10.35], [6.55, 10.79, 4.62], [0.69, 3.58, 8.61], [4.12, 4.83, 4.68], [5.43, 2.69, 0.6], [5.84, 7.34, 8.88], [7.29, 8.94, 7.34], [8.98, 8.92, 0.64], [6.34, 10.51, 0.61], [9.8, 8.63, 5.3], [10.09, 3.14, 0.45]], "Si": [[11.11, 6.28, 0.07], [3.46, 8.53, 2.82], [10.93, 0.32, 9.01], [8.1, 5.14, 6.38], [5.75, 10.71, 10.33], [6.57, 10.39, 7.44], [9.25, 9.18, 2.2], [4.54, 6.74, 0.82], [9.76, 1.58, 0.21], [4.61, 3.04, 8.34], [3.09, 1.61, 6.14], [4.14, 2.07, 11.0], [7.36, 7.61, 8.26], [0.62, 7.7, 2.64], [0.3, 0.71, 6.09], [5.95, 4.04, 1.33]]}}, "density": {"method": "The volume that VASP's r²SCAN+rVV10 gave after the learned potential's quench.", "known_error": "It was 4% from the measured density (root mean square) in 45 oxide glasses and dense films.", "g_per_cm3": 2.48}, "thermal_conductivity": {"method": "Calculated by the harmonic theory of Allen and Feldman, in r²SCAN+rVV10 without spin, by our plane-wave PAW DFT code. That relaxed the cell's atoms again at its volume, to 0.003 eV/Å, and found its force constants by perturbation theory, at 500 eV and Γ. They were interpolated to 4×4×4 wavevectors, with the long-ranged forces of the Born charges. A mode's diffusivity sums its couplings to the others by the heat flux, and we gave that sum's delta function a Gaussian's standard deviation of 1.4 meV, which is four spacings of the lower half of the modes. The modes have Bose–Einstein statistics, and the structure is frozen at every temperature. Anharmonicity, the long free paths of sound waves, any electrons' heat and a film's interfaces are left out.", "known_error": "It usually reads low, and it failed its check on films. For about 55 bulk oxide glasses at room temperature, it gave a median 0.8 of the measured value, and 0.65 to 1.1 for eight in ten. About a quarter of those were measured as diffusivities, which we multiplied by our own heat capacities. For 19 oxide and nitride films the median was 0.8 too, but that range was 0.5 to 1.6, and it predicted the changes between one laboratory's films no better than assuming none. In–Zn and In–Ga–Zn oxides read 0.45 to 0.75, and no oxide of Hf or Zr could be checked. Other temperatures are nearly unchecked, and the cold values can be much lower still, as Si₃N₄'s was at 100 K.", "at_300_k_w_per_m_k": 0.805, "along_x_y_and_z_at_300_k_w_per_m_k": [0.76, 0.84, 0.813], "by_temperature_w_per_m_k": {"100 K": 0.417, "150 K": 0.57, "200 K": 0.674, "250 K": 0.749, "300 K": 0.805, "400 K": 0.879, "500 K": 0.925, "600 K": 0.955}}, "dielectric_response": {"method": "Perturbation theory in r²SCAN+rVV10 by our DFT code, on a shifted 2×2×2 mesh, with the ions' part from the harmonic modes at Γ. One soft mode can dominate that part in a cell.", "known_error": "These weren't themselves checked against measurements. In 356 oxide cells both constants were a median 2% above those of a method in VASP, whose static constant erred by about 25% against measured oxides. That one was 1.6 to 1.8 times too high for five of nine films with much La or Zr, and only 0.4 to 0.6 of the four highest measured constants, those of Nb₂O₅, SrTa₂O₆, LaLuO₃ and a bismuth borate.", "electronic_dielectric_constant": 2.41, "static_dielectric_constant": 5.78, "mean_born_charges_e": {"Al": 2.73, "B": 2.03, "Ca": 2.34, "O": -1.66, "Si": 3.12}}, "notes_on_the_results": {"caution": ["In this cell, as last relaxed in r²SCAN+rVV10 by our DFT code, boron has only two neighbours within 2 Å at 1 of 9 sites. The learned potential's fast quench often leaves such atoms, which a real glass needn't have. In r²SCAN+rVV10, cells with them typically have a harmonic mode at 1,800 to 2,100 cm⁻¹, which cells without them lack."]}, "run_times": ["r²SCAN+rVV10 relaxation, perturbation theory with a field and Allen–Feldman sums in our DFT code (104 atoms): 393 s on 16 vCPUs (AMD EPYC)."]}